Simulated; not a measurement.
{"film": "amorphous In–Ga oxide (In:Ga = 1:2)", "defect": "one added H", "method": "Plane-wave PAW DFT in VASP 6.6.1, with the potentials In_d, Ga_d_GW, Zn, O and H, at 450 eV, in a periodic amorphous cell of about 72 metal atoms, made self-consistent at the one k-point (¼, ¼, ¼). Each run begins with a rough one in PBEsol, which in a charged cell gives a BRMIX warning, as it starts from neutral atoms. Every run is a single point at a structure that r²SCAN relaxed in our DFT code, in a cell that a learned potential had quenched. A defect's structure is a minimum from a search about one site. It needn't be the lowest there, nor its charge the stable one. The cell has one defect for about 100 O, and a uniform background cancels any charge. Its O are matched to the perfect film's by the least movement, which also names any vacant site, and a distance from the defect is from the nearest of that site and its H. r²SCAN and LAK are meta-GGAs, and HSE06 is a screened hybrid. A quadrupole coupling, as NMR sees it, is C_Q = eQV_zz/h, where V_zz is the largest principal value in size of the electric field gradient at the nucleus, with the atoms at rest and no spin. η is that tensor's asymmetry, from 0 to 1, and near 1 the sign of C_Q means little. Q is 2.85783 for ²H, −25.58 for ¹⁷O, 772 for ¹¹⁵In, 107 for ⁷¹Ga and 122 for ⁶⁷Zn, in mb (Pyykkö, Mol. Phys. 116, 1328, 2018), the last good to 8%. The cores are frozen, so their polarisation is left out. The atoms described are any H, any hydroxyl's O, the nearest metal to any H on metal and, where electrons are trapped, the nearby metal or pair of metals whose spheres gain most s electrons in r²SCAN. Beside an H, those must also match the metals that hold the electrons in our DFT code. If that leaves no O or no metal, the most changed one is added, which is that within 4 Å whose 1s level the defect moves most, up or down. In, Ga and Zn count as bonded to O within 2.65, 2.35 and 2.5 Å, and to H within 2.45, 2.2 and 2.25, and H to O within 1.3.", "film's_making": "The film is modelled by 8 cubic, periodic and stoichiometric cells of 180 atoms, with no surface and no hydrogen of their own. A learned potential cooled each from a melt, at 10 K/ps from 1,900 to 700 K, at no pressure. r²SCAN relaxed the cells to zero pressure, though a cube keeps a shear stress of about 1 GPa, and aged them: it put a vacancy (neutral, and +2) or a proton at each O, or a hydride beside each metal atom, relaxed, undid that and relaxed again, and kept any form that was over 0.04 eV lower with no O–O or metal–metal bond. A wider search can still find lower ones. A sputtered or ALD film isn't made so, and its structure may differ.", "known_errors": "Against PySCF's r²SCAN with all electrons in 11 small molecules, the gradients at In, Ga and Zn were on average 10 to 12% too small with the usual potentials, and 2 to 4% with semicore ones, which free the next s and p shells. With either they were about 4% too small at O, and 3% too large at H. In four cells of amorphous InGaZnO₄, semicore potentials raised In's by 10%, Ga's by 9% and Zn's by 4%. No value here is corrected for that. In five defects' cells with the usual potentials, a cutoff of 600 eV or four k-points moved an element's in r²SCAN by under 1% on average. No larger cell was tried, and no second code has repeated a film.", "lab_check": "Against seven measured couplings of Zn, Ga and O in crystalline oxides and hydroxides, r²SCAN's median miss was 20%, which misses our bar of 15%, LAK's 20% and HSE06's 18%. r²SCAN's were 20 to 26% too small at three Ga, 43% at the one Zn, and up to 17% too large at three O. With semicore potentials, which we tried afterwards, its median miss was 18%. We found none at In or H, or in a film.", "series": "Quadrupole couplings: added H atoms in amorphous In–Ga oxide (In:Ga = 1:2)", "cell": {"name": "cell 3, site 164", "atoms_with_no_defect": "In24 Ga48 O108", "side_Å": 12.97, "film's_density_g/cm³": 5.82}, "charge": "+1", "hydrogen_is": "a hydroxyl", "atoms_within_4_Å_of_the_defect_or_described_below,_by_their_numbers_in_this_cell,_xyz_in_Å": "H 180: 0.00 0.00 0.00; O 162: -0.68 0.32 0.67; O 107: 1.17 -0.37 -1.10; Ga 60: 0.59 0.85 2.10; O 125: 1.36 -0.92 1.79; Ga 68: 1.74 -1.70 0.03; In 23: -2.17 0.79 -0.82; O 179: -1.45 -1.13 -1.66; O 164: 1.98 2.08 0.41; Ga 64: -1.23 -2.63 -0.69; O 89: 0.37 -2.97 0.23; In 8: 0.51 0.12 -3.00; O 143: -1.13 1.42 -2.50; In 17: -2.15 -1.02 2.20; In 1: 2.96 0.83 -1.10; O 81: -0.63 0.10 3.40; O 145: -0.14 2.63 2.31; O 177: -2.34 -2.58 0.78; O 93: 3.47 -0.95 0.30; O 86: -2.65 2.42 0.49; O 168: -3.55 -0.01 0.77; O 172: -0.33 3.79 -0.45; Ga 38: -1.28 3.45 1.11; O 104: 2.12 1.63 -2.88; O 82: 2.32 1.29 2.94", "nuclei": [{"nucleus": "²H of atom 180", "is": "a hydroxyl's H", "neighbours_(and_how_many_O_each_metal_has)": "nearest O at 1.002 and 1.65 Å; its O has Ga at 1.98 Å (5 O), In at 2.16 Å (6 O), In at 2.51 Å (7 O)", "C_Q_MHz": {"r²SCAN": 0.186, "LAK": 0.183, "HSE06": 0.187}, "η": {"r²SCAN": 0.12, "LAK": 0.13, "HSE06": 0.12}}, {"nucleus": "¹⁷O of atom 162", "is": "a hydroxyl's O", "neighbours_(and_how_many_O_each_metal_has)": "Ga at 1.98 Å (5 O), In at 2.16 Å (6 O), In at 2.51 Å (7 O); H at 1.002 Å", "from_the_defect_Å": 1.0, "in_the_perfect_film": "Ga at 1.91 Å (5 O), In at 2.07 Å (5 O), In at 2.15 Å (7 O)", "moved_from_there_Å": 0.34, "in_the_perfect_film_in_r²SCAN": {"C_Q_MHz": 4.65, "η": 0.34}, "C_Q_MHz": {"r²SCAN": 4.25, "LAK": -4.32, "HSE06": 4.39}, "η": {"r²SCAN": 0.89, "LAK": 0.94, "HSE06": 0.83}}, {"nucleus": "¹¹⁵In of atom 17", "is": "the most changed metal within 4 Å", "neighbours": "O at 2.11, 2.19, 2.19, 2.24, 2.24, 2.38 and 2.51 Å; nearest metal Ga at 3.19 Å", "from_the_defect_Å": 3.24, "in_the_perfect_film": "O at 2.14, 2.15, 2.19, 2.20, 2.27, 2.39 and 2.43 Å; nearest metal Ga at 3.19 Å", "moved_from_there_Å": 0.05, "in_the_perfect_film_in_r²SCAN": {"C_Q_MHz": 108, "η": 0.96}, "C_Q_MHz": {"r²SCAN": 265, "LAK": 264, "HSE06": 276}, "η": {"r²SCAN": 0.44, "LAK": 0.44, "HSE06": 0.45}}], "other_atoms_within_4_Å": {"columns": "the atom (and its neighbours), its distance from the defect in Å, C_Q in MHz in the perfect film in r²SCAN, the same here in r²SCAN, LAK and HSE06, and η here in r²SCAN", "rows": ["O 107 (In2Ga) 1.65 -4.90 -3.67 -3.44 -3.85 0.65", "Ga 60 (5 O) 2.34 15.5 15.4 15.7 15.9 0.61", "O 125 (InGa2) 2.43 2.17 -3.09 -3.00 3.15 0.97", "Ga 68 (5 O, was 4 O) 2.43 30.6 -16.3 -16.4 -16.8 0.74", "In 23 (6 O, was 5 O) 2.45 272 -207 -205 -221 0.71", "O 179 (In2Ga) 2.48 -3.70 -3.85 -3.71 -3.94 0.61", "O 164 (InGa2) 2.90 2.98 -2.33 -2.26 2.39 0.98", "Ga 64 (4 O) 2.98 -16.6 -16.6 -16.7 -17.3 0.32", "O 89 (InGa2) 3.00 4.47 4.98 4.72 5.14 0.52", "In 8 (5 O) 3.05 339 294 293 308 0.64", "O 143 (In3) 3.09 5.01 5.04 4.68 5.31 0.17", "In 1 (6 O) 3.27 -166 -121 -121 -125 0.60", "O 81 (In2Ga2) 3.46 2.83 1.57 1.50 1.63 0.13", "O 145 (InGa2) 3.50 5.30 5.31 4.93 5.59 0.12", "O 177 (InGa2) 3.57 5.65 5.78 5.48 5.94 0.15", "O 93 (In3Ga) 3.61 1.30 -1.30 -1.34 -1.24 0.58", "O 86 (InGa2) 3.63 4.35 4.68 4.41 4.84 0.53", "O 168 (In2Ga2) 3.64 -2.30 -1.98 -1.87 -2.07 0.74", "O 172 (Ga3) 3.83 6.13 6.18 5.84 6.36 0.27", "Ga 38 (4 O) 3.84 -14.4 14.3 14.3 14.8 0.89", "O 104 (In2Ga) 3.92 3.90 4.14 3.72 4.44 0.94", "O 82 (InGa3) 3.97 1.45 -1.37 -1.29 -1.42 0.85"]}, "run_times": ["r²SCAN ground state, with core levels and field gradients, in VASP, 2 runs (180 to 181 atoms): 689 to 1,068 s each on 16 vCPUs (AMD EPYC, Intel Xeon).", "LAK ground state, with core levels and field gradients, in VASP (181 atoms): 814 s on 16 vCPUs (Intel Xeon).", "HSE06 ground state, with core levels and field gradients, in VASP (181 atoms): 3,327 s on 16 vCPUs (Intel Xeon)."]}